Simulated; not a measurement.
{"formula": "VW2", "space_group": "I4/mmm", "property": "orbital make-up of the electronic states", "method": {"name": "r²SCAN, with Löwdin's projections of the states", "program": "our DFT code", "known_error": "In our tests on 61 crystals, our DFT code and VASP agreed within 0.05 eV on a centre and 1 point on a share nine times in ten, but another choice of orbitals often changes a share by 10 to 60% of itself, and typically moves a centre by 0.1 eV, or by 0.3 for an early metal's d and 0.7 for a metal's p."}, "notes": ["Our DFT code projects the states on free atoms' orbitals, made orthogonal by Löwdin's method, and our own script averages over energy, so counts and shares are approximate.", "A shell's centre is the mean energy of the middle 80% of its filled states, over all its element's atoms, and its marks are the means around their 10% and 90% points. Its count includes its share of the bonds, so a formally empty shell has one too.", "Energies are from the Fermi level, and states are counted down to −17 eV. A shell may have gaps between its marks, so its centre is a mean and needn't be a level. Weight in a distant band can pull a mark far out, and the centre too.", "Densities of states are of both spins, and are converged to about 5%, except beside narrow peaks and in dips. Those at the Fermi level are averaged over about 0.1 eV, so beside a steep edge they take in its tail.", "The rest of the states lies in shells that aren't named, such as most elements' outer s, or in no orbital, as between the atoms. Most metals' empty p shells aren't projected on, so their neighbours' counts and shares take in part of that weight.", "These states are calculated without spin–orbit coupling, which would split W 5d."], "structure": {"cell": {"a": 3.106, "c": 9.283}, "sites": [["V", "2a", 0, 0, 0], ["W", "4e", 0, 0, 0.3352]], "relaxed_in": "r²SCAN", "starting_structure": "a calculated one from the Open Quantum Materials Database"}, "values": {"filled_shells": {"V 3d": {"electrons_per_atom": 3.9, "centre_eV": -1.71, "lower_mark_eV": -4.0, "upper_mark_eV": -0.5}, "W 5d": {"electrons_per_atom": 5.0, "centre_eV": -2.48, "lower_mark_eV": -4.6, "upper_mark_eV": -0.7}}, "states_at_the_fermi_level_per_eV_per_atom": 0.43, "mean_states_per_eV_per_atom_in_ranges_from_the_fermi_level": {"−1.5 to 0 eV": 1.21, "−0.3 to 0 eV": 0.56, "0 to 0.3 eV": 0.35, "0 to 1.5 eV": 0.49}, "shares_at_the_fermi_level_percent": {"W 5d": 44, "V 3d": 33, "the rest": 23}, "states_at_the_fermi_level_per_eV_per_atom_of_its_element": {"V 3d": 0.42, "W 5d": 0.29}}, "ground_state": {"method": "r²SCAN", "program": "our DFT code", "energy_above_hull_meV_per_atom": 0, "magnetic_order": "none"}, "notes_on_the_results": {"notes": ["Within 1.5 eV of the Fermi level the density of states, per eV and atom and averaged over about 0.1 eV, is highest (1.82) at −1.05 eV. It stays above half of that from −2.38 to −0.38 eV. Within 1.5 eV of the Fermi level it is lowest (0.33) at +0.20 eV."]}, "run_times": {"this_property": ["Our DFT code, r²SCAN single point with density of states (3 atoms, 12×12×12 k-mesh, 22×22×22 k-mesh for the density of states): 17 s on 4 vCPUs (AMD EPYC)."]}}